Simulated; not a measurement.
{"formula": "Ru2NiSi", "space_group": "P4/mmm", "property": "electric field gradients and quadrupole couplings", "method": {"name": "r²SCAN", "program": "our DFT code", "known_error": "In our tests on 74 crystals, 83 quadrupole couplings of various elements lay typically 10% from the measured ones, and within 25% four times in five, though small ones can be far off."}, "notes": ["The gradients are for atoms at rest. Vzz is the tensor's principal value of largest size. A coupling is the size of eQVzz/h, for the isotope's tabulated quadrupole moment Q (Stone, IAEA, INDC(NDS)-0833, 2021).", "The gradient at Ni is less sure than the known error says. In our repeats of gradients over 0.3 × 10²¹ V/m² that passed our other checks, our DFT code's and VASP's sizes differed by over a quarter at 17 of 48 sites of Ni and 12 of 44 of Ir, against 4% of all others."], "caution": "Some of these results are doubtful; see the notes after them.", "values": {"sites": {"Ru": {"Vzz_1e21_V_per_m2": 2.82, "asymmetry": 0.18, "isotope": "101Ru", "quadrupole_coupling_size_MHz": 31.4, "highest_NQR_line_MHz": 9.37}, "Ni": {"Vzz_1e21_V_per_m2": 0.17, "asymmetry": 0.0, "Vzz_axis": "along c", "isotope": "61Ni", "quadrupole_coupling_size_MHz": 0.674, "highest_NQR_line_MHz": 0.337}, "Si": {"Vzz_1e21_V_per_m2": 1.59, "asymmetry": 0.0}}}, "structure": {"cell": {"a": 4.096, "c": 2.894}, "sites": [["Ru", "2e", 0, 0.5, 0.5], ["Ni", "1a", 0, 0, 0], ["Si", "1c", 0.5, 0.5, 0]], "relaxed_in": "r²SCAN", "starting_structure": "a calculated one from the Alexandria database"}, "ground_state": {"method": "r²SCAN", "program": "our DFT code", "energy_above_hull_meV_per_atom": 63, "magnetic_order": "none"}, "notes_on_the_results": {"notes": ["By Löwdin's projections, Ni's d orbitals hold 8.72 electrons, and dxy + dx²−y² − (dxz + dyz)/2 − dz² is +0.03, with z along the axis of Vzz. These counts move charge from anions to cations, so they compare only between sites with like neighbours, and to about 0.03 electron. A positive imbalance makes Vzz more positive, but uneven p orbitals, which aren't counted, often outweigh it.", "At Ru and Si, a coarser mesh of k-points may change the gradient by up to a quarter, or by 0.04 × 10²¹ V/m² where it is small."]}, "run_times": {"this_property": ["Our DFT code, r²SCAN single point with electric field gradients (4 atoms, 19,494 k-points): 22 s on 16 vCPUs (Intel Xeon).", "Our DFT code, r²SCAN single point with electric field gradients (4 atoms, 8,092 k-points): 14 s on 4 vCPUs (AMD EPYC).", "Our DFT code, r²SCAN single point (4 atoms, 4,096 k-points): 12 s on 4 vCPUs (AMD EPYC).", "Together these used 7.6 vCPU-minutes."]}}